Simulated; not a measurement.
{"formula": "ZnGaAlSe4", "space_group": "I-4", "property": "large polarons", "method": {"name": "r²SCAN, by Fröhlich's model and Feynman's solution of it, from the band masses, the Born charges and the vibrations at Γ", "program": "dft", "known_error": "In our tests on six simple semiconductors and halides, the electrons' coupling lay within 20% of the value that follows from measurements in five (listed by Devreese, arXiv:cond-mat/0004497) and was half of it in CuCl (whose measured phonon we took from memory), and holes, edges of d or f bands and compounds of Pb, Bi or Po weren't tested."}, "notes": ["Spin–orbit coupling is left out. Where an edge is made of the levels of Se, other than s levels, it can change that carrier's mass severalfold, and the other values change with the mass.", "Masses are in electron masses, at the polar phonons' energy from each band edge, and α is the Fröhlich coupling. The model leaves out short-range forces, which can trap a carrier whatever its α.", "The remaining notes are on the crystal's structure and ground state.", "The gap in r²SCAN is typically 20 to 30% too narrow, by our tests."], "values": {"electron_frohlich_coupling": 0.476, "electron_polaron_binding_meV": 16, "electron_polaron_mass_m_e": 0.21, "hole_frohlich_coupling": 1.08, "hole_polaron_binding_meV": 36, "hole_polaron_mass_m_e": 1.2, "mean_longitudinal_polar_phonon_meV": 33}, "structure": {"cell": {"a": 5.566, "c": 10.94}, "sites": [["Zn", "2a", 0, 0, 0], ["Ga", "2c", 0, 0.5, 0.25], ["Al", "2b", 0, 0, 0.5], ["Se", "8g", 0.2362, 0.2539, 0.6309]], "relaxed_in": "r²SCAN", "starting_structure": "a calculated one from the Open Quantum Materials Database"}, "ground_state": {"method": "r²SCAN", "program": "dft", "energy_above_hull_meV_per_atom": 1, "magnetic_order": "none"}, "notes_on_the_results": {"notes": ["ε∞ is 6.14 and ε₀ is 8.99, and 1/ε∞ − 1/ε₀, as a mean over directions, is 0.0514. The longitudinal polar modes that screen most lie between 16 and 47 meV.", "Electrons, at Γ: the conductivity mass is 0.20, and α uses ⟨√m⟩² = 0.20. Summed over the polar modes, α is 0.48, and with a mean phonon of 33 meV the length √(ħ/2mω) is 24.4 Å. The polaron is bound by 15.6 meV, and its mass is 0.21.", "Holes, at Γ: the conductivity mass is 0.99, and α uses ⟨√m⟩² = 1.0, over 3 bands. Summed over the polar modes, α is 1.08, and with a mean phonon of 33 meV the length √(ħ/2mω) is 10.7 Å. The polaron is bound by 35.7 meV, and its mass is 1.2. By direction and band, the masses run from about 0.16 to 2.9 or more, so one mass stands for them only roughly."]}, "run_times": {"this_property": ["r²SCAN DFPT Γ-point phonons, permittivity and Born charges with their ground state (7 atoms, 5×5×5 k-mesh, further k-points of its own for the field's response): 26 s on 16 vCPUs (AMD EPYC).", "r²SCAN single point with band energies (7 atoms, 4×4×4 k-mesh, bands at 49 k-points): 12 s on 4 vCPUs (Intel Xeon).", "Together these used 7.7 vCPU-minutes."]}}